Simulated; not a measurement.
{"formula": "LiNi2P2", "space_group": "I4/mmm", "property": "Raman spectrum", "method": {"name": "harmonic modes at Γ, from force constants by perturbation theory in r²SCAN", "program": "The DFT code, with our own scripts for the modes and their symmetries", "known_error": "In our tests on 8 metals, half of 23 measured Raman lines were met within 2.1%, but three were 13 to 15% off."}, "notes": ["Only a few kinds of bond are examined in naming a mode's motion, so it may also stretch others.", "The lines' areas aren't calculated.", "The k-points can move a metal's low modes far: in our tests a denser mesh raised one by half in one metal, and made a large imaginary one real in another."], "caution": "Some of these results are doubtful; see the notes after them.", "values": {"lines_allowed_by_symmetry": 4, "strongest_line_cm-1": null, "strongest_line_percent_of_area": null, "strongest_line_efficiency_1e-9_per_cm_per_sr": null, "total_efficiency_1e-9_per_cm_per_sr": null, "lines": [{"frequency_cm-1": 167, "symmetry": "B1g", "kinetic_energy_and_motion": "Ni 100%"}, {"frequency_cm-1": 171, "symmetry": "Eg", "kinetic_energy_and_motion": "Ni 72%, P 28%"}, {"frequency_cm-1": 343, "symmetry": "Eg", "kinetic_energy_and_motion": "P 72%, Ni 28%; stretches Ni–P"}, {"frequency_cm-1": 488, "symmetry": "A1g", "kinetic_energy_and_motion": "P 100%; stretches P–P and Ni–P"}], "optical_modes_by_where_symmetry_allows_them": {"Raman": "A1g + B1g + 2Eg", "infrared": "2A2u + 2Eu"}}, "structure": {"cell": {"a": 3.733, "c": 9.143}, "sites": [["Li", "2a", 0, 0, 0], ["Ni", "4d", 0, 0.5, 0.25], ["P", "4e", 0, 0, 0.3817]], "relaxed_in": "r²SCAN", "starting_structure": "a measured one from the Crystallography Open Database"}, "ground_state": {"method": "r²SCAN", "program": "dft", "energy_above_hull_meV_per_atom": 0, "magnetic_order": "none"}, "notes_on_the_results": {"notes": ["In r²SCAN the crystal has no gap, so any laser would be in resonance.", "A separate calculation of its harmonic spectrum, by frozen waves, found no imaginary mode at its own wavevectors."]}, "run_times": {"this_property": ["r²SCAN DFPT Γ-point phonons with their ground state (5 atoms, 1,600 k-points): 2.6 min on 16 vCPUs (Intel Xeon)."]}}